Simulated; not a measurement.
{"material": "ZrO2 with Y on 6.25% of the cation sites and compensating vacancies on 1.56% of the O sites, as a (001) film at +2% biaxial strain", "wanted": "its permittivity, stiffness and piezoelectric constants", "series": ["Fluorite oxides with 2 Y on cation sites and 1 anion vacancy, in a cell of 32 formula units, as a (001) film at +2% strain: the host changes", "ZrO2 with 2 X on cation sites and 1 anion vacancy, in a cell of 32 formula units, as a (001) film at +2% strain: the element X changes", "ZrO2 with 2 Y on cation sites and 1 anion vacancy, in a cell of 32 formula units, as a (001) film: the strain changes", "ZrO2 with 2n Y on cation sites and n anion vacancies, in a cell of 32 formula units, as a (001) film at +2% strain: the number n changes"], "method": "Plane-wave PAW DFT in our DFT code, at 0 K, in a neutral periodic cell of 32 formula units, Zr30Y2O63, with a smooth cutoff centred at 570 eV (510 in HSE06). Structures were searched with the learned potential PET-MAD, and relaxed on the forces of r²SCAN+rVV10. The cations are in one fixed quasi-random arrangement. Vacancies and guest anions are on the lowest sites that a search of each stress-free phase found. The search for the tetragonal phase leans against forms in which Hf and Zr lose their eighth bond, so such a form can lie lower. The film is a bulk cell with no surfaces, whose plane is held at this strain from the same composition's stress-free polar phase (positive is tensile). It can stretch and shear out of that plane. The other phases are clamped to that plane, each in the lowest of the orientations that fit it best. One that wasn't found may last in an orientation that fits less well. Values in r²SCAN, PBEsol and LDA are each relaxed again in that functional, on its own lattice. Gaps are between the last filled and the first empty level on four k-points that include Γ, after a search for lower electronic states, and HSE06's are on the r²SCAN+rVV10 structures. Optical permittivities and Born charges are by perturbation theory, on k-points that our DFT code refines. The ions' harmonic response, the stiffness and the Berry phases are by finite differences on the k-point (¼, ¼, ¼).", "definitions": "Permittivities are relative and at fixed strain, stiffnesses are at fixed field, and piezoelectric constants are the proper ones. All are those of one domain, with no part from moving walls, hopping defects or a change of phase. Axes 1, 2 and 3 are x, y and z, which lie along or near each cell's a, b and c. In the polar phase a is the long axis, and c points along the polarisation as counted from the fluorite structure. The tetragonal phase has a cell like the fluorite's, and its fourfold axis is that of its largest shift, which is usually a. d33f is along the normal of the film, with the plane across it clamped. A mean is a third of the trace. Stiffnesses are the slopes of the stress in the strained state, and C13 is that of σ3. The effective polar frequency is that at which one vibration with all the Born charges' strength would give the ions' part of the permittivity. The shifts are means along axis 3, for a field or a strain along it, and linearity is tested only there. Coordinations are Hoppe's effective ones.", "known_errors": ["Mean errors of r²SCAN+rVV10 against measurements at room temperature, with marks that were set beforehand: monoclinic and polar fluorites' static permittivity, 17% on 4 values (mark 25%); bulk yttria-stabilised zirconia's static permittivity, 21% on 4 values (mark 20%) and 44% on 1 change with doping, which misses; doped tetragonal and cubic films' static permittivity, 41% on 6 values (mark 25%), which misses; yttria-stabilised zirconia's optical permittivity, 9% on 1 value (mark 10%).", "For HfO2 and its alloys alone, the sizes were off by these amounts: static permittivity −31 to +145% (8 values).", "For ZrO2 and its alloys alone, the sizes were off by these amounts: static permittivity −11 to +27% (6 values); optical permittivity +9% (1 value).", "Laboratories differ by up to about half on these permittivities. Stiffnesses, piezoelectric constants, strained films and uncompensated vacancies weren't checked against measurements.", "Against denser k-meshes, in one or two doped cells, the semilocal permittivities, stiffnesses and e33 moved by 0.2% at most, and the shears' e by under 2%, but the one k-point splits tetragonal HfO2's two equal principal values by up to 6%.", "In 16 polar cells VASP, along our DFT code's patterns of shifts, differed on average by 2.9% in the ions' part of ε33, 3.7% in e33 and 0.6% in C33.", "In 3 doped hafnias, the standard deviation between two or three quasi-random arrangements was 0 to 2% in the monoclinic phase's mean static permittivity, 1 to 5% in the polar one's, 18 to 39% in the tetragonal one's and 7 to 43% in e33.", "In 5 doped zirconias, the standard deviation between two or three quasi-random arrangements was 0 to 1% in the monoclinic phase's mean static permittivity, 1 to 10% in the polar one's, 2 to 7% in the tetragonal one's and 3 to 32% in e33."], "doubts": ["Some of these results are doubtful; see the notes after them."], "phases": {"polar orthorhombic (Pca2₁)": {"mean_static_permittivity": {"r²SCAN+rVV10": 27.6, "r²SCAN": 28.8, "PBEsol": 29.0, "LDA": 26.7}, "static_permittivity_normal_to_the_film": {"r²SCAN+rVV10": 29.9, "r²SCAN": 31.2, "PBEsol": 30.6, "LDA": 28.2}, "static_permittivity_11_22_33": {"r²SCAN+rVV10": [22.3, 30.6, 29.9], "r²SCAN": [22.5, 32.5, 31.2], "PBEsol": [23.8, 32.7, 30.6], "LDA": [22.5, 29.5, 28.2]}, "mean_optical_permittivity": {"r²SCAN+rVV10": 4.96, "r²SCAN": 4.93, "PBEsol": 5.41, "LDA": 5.4}, "e33_C_per_m2": {"r²SCAN+rVV10": -2.08, "r²SCAN": -1.97, "PBEsol": -1.98, "LDA": -2.13}, "e31_C_per_m2": {"r²SCAN+rVV10": -2.64, "r²SCAN": -3.11, "PBEsol": -2.51, "LDA": -1.82}, "e32_C_per_m2": {"r²SCAN+rVV10": -2.05, "r²SCAN": -2.13, "PBEsol": -1.95, "LDA": -1.76}, "e15_C_per_m2": {"r²SCAN+rVV10": -0.47, "r²SCAN": -0.57, "PBEsol": -0.49, "LDA": -0.35}, "e24_C_per_m2": {"r²SCAN+rVV10": 0.54, "r²SCAN": 0.5, "PBEsol": 0.57, "LDA": 0.61}, "d33f_pm_per_V": {"r²SCAN+rVV10": -6.21, "r²SCAN": -5.86, "PBEsol": -6.1, "LDA": -6.39}, "C11_C22_C33_GPa": {"r²SCAN+rVV10": [246, 347, 336], "r²SCAN": [206, 341, 338], "PBEsol": [244, 335, 325], "LDA": [301, 358, 334]}, "C23_C13_C12_GPa": {"r²SCAN+rVV10": [106, 74, 76], "r²SCAN": [105, 61, 59], "PBEsol": [106, 77, 79], "LDA": [114, 99, 106]}, "C44_C55_C66_GPa": {"r²SCAN+rVV10": [76, 59, 90], "r²SCAN": [74, 48, 82], "PBEsol": [72, 56, 86], "LDA": [78, 69, 98]}, "gap_eV": {"r²SCAN+rVV10": 3.72, "r²SCAN": 3.81, "PBEsol": 3.34, "LDA": 3.29, "HSE06": 4.82}, "lattice_constants_A": {"r²SCAN+rVV10": [5.386, 5.178, 5.052], "r²SCAN": [5.401, 5.189, 5.069], "PBEsol": [5.371, 5.167, 5.037], "LDA": [5.325, 5.132, 4.992]}, "what_explains_them_in_r²SCAN+rVV10": {"angles_deg": [89.7, 90.0, 90.0], "volume_per_cation_site_A3": 35.22, "density_g_per_cm3": 5.779, "by_element": {"Y": {"coordination": 6.3, "bond_A": 2.278, "bader_charge_e": 2.25, "mean_born_charge_e": 3.97, "shift_against_O_pm_per_MV_per_cm": 1.28, "shift_against_O_pm_per_percent_of_strain": -2.11}, "Zr": {"coordination": 6.5, "bond_A": 2.153, "bader_charge_e": 2.69, "mean_born_charge_e": 5.33, "shift_against_O_pm_per_MV_per_cm": 1.09, "shift_against_O_pm_per_percent_of_strain": -1.42}, "O": {"coordination": 3.3, "bond_A": 2.159, "bader_charge_e": -1.35, "mean_born_charge_e": -2.67}}, "mean_stress_in_the_plane_GPa": 7.7, "anions'_mean_polar_shift_A": 0.247, "vacancies'_and_guest_anions'_sites": [{"what": "anion vacancy", "bonded_sites": ["Y", "Zr", "Zr"], "nearest_dopant_A": 2.1}], "effective_polar_frequency_per_cm": 279, "ions'_part_of_the_permittivity_33": {"linear": 25.0, "between fields of ±1 MV/cm": 25.1}, "with_the_ions_clamped": {"e33_C_per_m2": 0.56, "C33_GPa": 397}, "ions'_part_of_e33_C_per_m2": {"linear": -2.64, "between strains of ±0.5%": -2.64}}}, "tetragonal (P4₂/nmc)": {"orientation": "It has its fourfold axis in the film's plane.", "mean_static_permittivity": {"r²SCAN+rVV10": 38.7, "r²SCAN": 32.6, "PBEsol": 33.7, "LDA": 40.4}, "static_permittivity_normal_to_the_film": {"r²SCAN+rVV10": 34.8, "r²SCAN": 32.5, "PBEsol": 32.7, "LDA": 36.5}, "static_permittivity's_principal_values": {"r²SCAN+rVV10": [18.5, 32.0, 65.5], "r²SCAN": [18.5, 31.5, 47.9], "PBEsol": [19.5, 32.0, 49.7], "LDA": [19.5, 31.8, 69.8]}, "mean_optical_permittivity": {"r²SCAN+rVV10": 4.84, "r²SCAN": 4.8, "PBEsol": 5.26, "LDA": 5.28}, "gap_eV": {"r²SCAN+rVV10": 4.47, "r²SCAN": 4.55, "PBEsol": 4.01, "LDA": 3.91, "HSE06": 5.59}, "lattice_constants_A": {"r²SCAN+rVV10": [5.386, 5.178, 5.097], "r²SCAN": [5.401, 5.189, 5.118], "PBEsol": [5.371, 5.167, 5.093], "LDA": [5.325, 5.132, 5.04]}, "share_of_Hf_and_Zr_with_eight_bonds_of_those_that_vacancies_allow": {"r²SCAN+rVV10": 0.15, "r²SCAN": 0.08, "PBEsol": 0.11, "LDA": 0.23}, "what_explains_them_in_r²SCAN+rVV10": {"angles_deg": [91.2, 86.3, 90.0], "volume_per_cation_site_A3": 35.46, "density_g_per_cm3": 5.74, "by_element": {"Y": {"coordination": 7.5, "bond_A": 2.336, "bader_charge_e": 2.27, "mean_born_charge_e": 3.98, "shift_against_O_pm_per_MV_per_cm": 0.88}, "Zr": {"coordination": 6.1, "bond_A": 2.133, "bader_charge_e": 2.68, "mean_born_charge_e": 5.3, "shift_against_O_pm_per_MV_per_cm": 1.42}, "O": {"coordination": 3.1, "bond_A": 2.142, "bader_charge_e": -1.35, "mean_born_charge_e": -2.65}}, "mean_stress_in_the_plane_GPa": 4.4, "anions'_mean_tetragonal_shift_along_a_b_c_A": [0.34, 0.01, 0.01], "vacancies'_and_guest_anions'_sites": [{"what": "anion vacancy", "bonded_sites": ["Zr", "Zr", "Zr", "Zr"], "nearest_dopant_A": 4.2}], "effective_polar_frequency_per_cm": 226, "ions'_part_of_the_permittivity_33": {"linear": 29.8, "between fields of ±1 MV/cm": 31.5}}}, "monoclinic (P2₁/c)": {"orientation": "It has its long axis (when stress-free) in the film's plane and its twofold axis in the film's plane.", "mean_static_permittivity": {"r²SCAN+rVV10": 19.2, "r²SCAN": 19.7, "PBEsol": 20.1, "LDA": 18.9}, "static_permittivity_normal_to_the_film": {"r²SCAN+rVV10": 21.5, "r²SCAN": 21.9, "PBEsol": 22.5, "LDA": 21.2}, "static_permittivity's_principal_values": {"r²SCAN+rVV10": [16.6, 19.6, 21.5], "r²SCAN": [17.0, 20.1, 22.0], "PBEsol": [17.4, 20.4, 22.5], "LDA": [16.4, 19.2, 21.2]}, "mean_optical_permittivity": {"r²SCAN+rVV10": 4.76, "r²SCAN": 4.74, "PBEsol": 5.18, "LDA": 5.17}, "gap_eV": {"r²SCAN+rVV10": 4.01, "r²SCAN": 4.08, "PBEsol": 3.59, "LDA": 3.52, "HSE06": 5.1}, "lattice_constants_A": {"r²SCAN+rVV10": [5.386, 5.178, 5.181], "r²SCAN": [5.401, 5.189, 5.194], "PBEsol": [5.371, 5.167, 5.174], "LDA": [5.325, 5.132, 5.135]}, "what_explains_them_in_r²SCAN+rVV10": {"angles_deg": [90.2, 99.4, 90.0], "volume_per_cation_site_A3": 35.64, "density_g_per_cm3": 5.711, "by_element": {"Y": {"coordination": 6.8, "bond_A": 2.27, "bader_charge_e": 2.24, "mean_born_charge_e": 3.93, "shift_against_O_pm_per_MV_per_cm": 0.57}, "Zr": {"coordination": 6.6, "bond_A": 2.137, "bader_charge_e": 2.68, "mean_born_charge_e": 5.26, "shift_against_O_pm_per_MV_per_cm": 0.65}, "O": {"coordination": 3.4, "bond_A": 2.145, "bader_charge_e": -1.35, "mean_born_charge_e": -2.63}}, "mean_stress_in_the_plane_GPa": 0.1, "vacancies'_and_guest_anions'_sites": [{"what": "anion vacancy", "bonded_sites": ["Zr", "Zr", "Zr"], "nearest_dopant_A": 3.6}], "effective_polar_frequency_per_cm": 346, "ions'_part_of_the_permittivity_33": {"linear": 16.6, "between fields of ±1 MV/cm": 16.6}}}}, "changes": {"from": "ZrO2 with Y on 6.25% of the cation sites and compensating vacancies on 1.56% of the O sites, as a (001) film at 0% biaxial strain", "the polar phase's static permittivity normal to the film": {"r²SCAN+rVV10": 1.7, "r²SCAN": 2.3, "PBEsol": 1.7, "LDA": 0.6, "methods_agree_on_the_sign": "yes"}, "the polar phase's e33, in C/m²": {"r²SCAN+rVV10": -0.57, "r²SCAN": -0.67, "PBEsol": -0.59, "LDA": -0.5, "methods_agree_on_the_sign": "yes"}, "the polar phase's d33 with its plane clamped, in pm/V": {"r²SCAN+rVV10": -2.11, "r²SCAN": -2.36, "PBEsol": -2.21, "LDA": -1.99, "methods_agree_on_the_sign": "yes"}, "the tetragonal phase's static permittivity normal to the film, with its fourfold axis in the film's plane": {"r²SCAN+rVV10": -24.6, "r²SCAN": -37.8, "PBEsol": -31.6, "LDA": -13.7, "methods_agree_on_the_sign": "yes"}}, "r²SCAN+rVV10_structure_of_the_polar_phase": {"cell_A": [[10.772, 0.0, 0.0], [0.0, 10.356, 0.0], [-0.004, 0.048, 10.103]], "fractional_positions": {"Y": "0.9888 0.9955 0.9975; 0.7666 0.4843 0.7418", "Zr": "0.9862 0.9919 0.5012; 0.0168 0.7540 0.7492; 0.0175 0.7562 0.2491; 0.9856 0.4924 0.9994; 0.9854 0.4935 0.4967; 0.0146 0.2571 0.7511; 0.0155 0.2593 0.2497; 0.7662 0.9909 0.7463; 0.7669 0.9966 0.2550; 0.7415 0.7693 0.0197; 0.7366 0.7586 0.4994; 0.7641 0.4931 0.2487; 0.7354 0.2563 0.0005; 0.7347 0.2544 0.4967; 0.4852 0.9927 0.9979; 0.4840 0.9954 0.4969; 0.4978 0.7627 0.7422; 0.5130 0.7568 0.2495; 0.4865 0.4913 0.0040; 0.4885 0.4890 0.5046; 0.5146 0.2546 0.7510; 0.5142 0.2574 0.2494; 0.2593 0.9937 0.7502; 0.2645 0.9931 0.2477; 0.2359 0.7554 0.9992; 0.2343 0.7570 0.4985; 0.2660 0.4891 0.7504; 0.2664 0.4925 0.2526; 0.2334 0.2600 0.0041; 0.2339 0.2559 0.4998", "O": "0.8523 0.8523 0.8738; 0.8899 0.8575 0.6264; 0.8615 0.8616 0.3789; 0.8818 0.8538 0.1330; 0.9297 0.5971 0.8268; 0.8271 0.5980 0.5624; 0.9339 0.5916 0.3169; 0.8141 0.5921 0.0660; 0.8689 0.3471 0.8780; 0.8908 0.3561 0.6208; 0.8586 0.3608 0.3742; 0.8893 0.3648 0.1273; 0.9277 0.0910 0.8068; 0.8140 0.0874 0.5668; 0.9324 0.0951 0.3249; 0.8143 0.0985 0.0820; 0.6084 0.8581 0.8789; 0.6344 0.8866 0.6273; 0.6082 0.8874 0.3772; 0.6372 0.8985 0.1290; 0.5852 0.6419 0.6017; 0.6826 0.6585 0.3247; 0.5748 0.6546 0.0753; 0.6097 0.3879 0.8760; 0.6333 0.3771 0.6194; 0.6108 0.3921 0.3726; 0.6388 0.3886 0.1252; 0.6772 0.1468 0.8294; 0.5674 0.1507 0.5759; 0.6778 0.1563 0.3251; 0.5637 0.1574 0.0734; 0.3575 0.8600 0.8715; 0.3839 0.8615 0.6194; 0.3588 0.8592 0.3711; 0.3922 0.8592 0.1213; 0.4434 0.5953 0.8312; 0.3286 0.5999 0.5820; 0.4343 0.5961 0.3320; 0.3232 0.5952 0.0796; 0.3620 0.3596 0.8764; 0.3893 0.3592 0.6269; 0.3624 0.3608 0.3781; 0.3873 0.3591 0.1276; 0.4316 0.0881 0.8212; 0.3170 0.0945 0.5747; 0.4310 0.0940 0.3236; 0.3190 0.0915 0.0715; 0.1155 0.8814 0.8690; 0.1386 0.8906 0.6213; 0.1098 0.8897 0.3742; 0.1445 0.8846 0.1272; 0.1856 0.6502 0.8255; 0.0737 0.6537 0.5748; 0.1821 0.6541 0.3267; 0.0680 0.6578 0.0725; 0.1135 0.3906 0.8760; 0.1412 0.3904 0.6259; 0.1118 0.3895 0.3755; 0.1406 0.3987 0.1264; 0.1782 0.1534 0.8295; 0.0686 0.1564 0.5733; 0.1832 0.1562 0.3245; 0.0730 0.1697 0.0793"}}, "notes_on_the_results": {"doubts": ["In every method the tetragonal cell has distorted with the cell's own period, and only 8 to 23% of the Hf and Zr that could have eight bonds keep them. That can halve its permittivity."]}, "run_times": ["one phase's search with PET-MAD, and its r²SCAN+rVV10 relaxations in our DFT code, 3 runs (95 atoms): 616 to 722 s each on 4 vCPUs (AMD EPYC).", "one phase's search with PET-MAD, and its r²SCAN+rVV10 relaxations in our DFT code, 3 runs (95 atoms): 904 to 1,061 s each on 8 vCPUs (AMD EPYC).", "one phase's r²SCAN+rVV10 relaxations in our DFT code as a clamped film, with starts and steps from PET-MAD, 3 runs (95 atoms): 207 to 258 s each on 8 vCPUs (AMD EPYC).", "r²SCAN+rVV10 relaxations and responses to fields and strains, for 3 phases, in our DFT code (95 atoms): 2,870 s on 16 vCPUs (AMD EPYC).", "the phases relaxed again in r²SCAN, in our DFT code, with steps from PET-MAD (95 atoms): 276 s on 8 vCPUs (AMD EPYC).", "r²SCAN relaxations and responses to fields and strains, for 3 phases, in our DFT code (95 atoms): 1,409 s on 16 vCPUs (AMD EPYC).", "the phases relaxed again in PBEsol, in our DFT code, with steps from PET-MAD (95 atoms): 227 s on 8 vCPUs (AMD EPYC).", "PBEsol relaxations and responses to fields and strains, for 3 phases, in our DFT code (95 atoms): 1,251 s on 16 vCPUs (AMD EPYC).", "the phases relaxed again in LDA, in our DFT code, with steps from PET-MAD (95 atoms): 186 s on 8 vCPUs (AMD EPYC).", "LDA relaxations and responses to fields and strains, for 3 phases, in our DFT code (95 atoms): 1,625 s on 16 vCPUs (AMD EPYC).", "HSE06 single points in our DFT code, with a search for lower electronic states (95 atoms): 25 s on one H200."]}